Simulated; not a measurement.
{"fragment": "MoF5", "formula": "MoF5", "covered_by": "Si*, 24 in the cell, or 17.7 a nm²", "face": "Mo₃Si(110)", "about": "Part of a network of reactions for the thermal atomic layer deposition of Mo3Si on itself. The slab was cut from the crystal at rev-vdW-DF2's lattice (a = 4.891 Å), and is 6.7 Å thick, with its lowest 44% of atoms held and Si outermost. In rev-vdW-DF2 it had the lowest surface energy of 15 endings of 5 low-index faces that aren't polar, each in its smallest cell, at chemical potentials midway between those of the film's equilibria with its two neighbouring solids. In rev-vdW-DF2's tests of this slab with Cl, CO and an adatom, a finer k-mesh than the energies' moved an energy of adsorption by up to 0.008 eV (0.5%), a wider cell (where the site was the same) by 0.005 eV (0.3%), and more held layers by 0.05 eV (3.1%), where the percentages are of those energies' mean size.", "method": "Plane-wave PAW DFT in our DFT code. rev-vdW-DF2 made the structures and vibrations, from starts that learned potentials proposed, and r²SCAN+rVV10, optB88-vdW and RPBE are single points on those structures. optB88-vdW is close kin to rev-vdW-DF2, so their agreement shows little. RPBE has no dispersion, so it binds large fragments too weakly, to the slab and to each other. A star marks what is adsorbed. Energies are electronic, with no zero-point energy unless they say so. PET-MAD ran with D3 dispersion. The slab is Mo48Si24, with its lowest 32 atoms held, in a cell of 1.35 nm² by 25 Å, with a dipole correction. Its k-mesh is 2×2 shifted for structures and 3×3 shifted for energies, which are extrapolated from a Gaussian smearing of 0.2 eV. Each energy had a search for lower electronic states. rev-vdW-DF2's also tested for a magnet, and the other methods have spin only where it found one. In a bond or a structure the slab's atoms are marked (s) and the layer's (l), and z is from the slab's highest atom under the layer alone. Atoms count as bonded within 1.22 times the sum of their covalent radii plus 0.1 Å, and hollows of different stacking aren't told apart. Wavenumbers are with the slab held still, so by the reduced mass the stretch of a bond to one of its atoms is too low, by up to about half where that atom is much the lighter. The layer is held still too, so the stretch of a heavy atom's bond to one of its light atoms can be several times too low. The layer serves as the surface. Its atoms stay near their places in the lowest arrangement found in which all touch the slab, and none of the slab's moves by over about 1.8 Å. Each energy is taken against that layer alone. Whatever the equation names is added to the whole layer. Whether such a layer would form, or last at a process's temperature, isn't tested here.", "the_layer_alone_in_rev-vdW-DF2": {"copies_by_their_bonds": {"Si to 1 Si": 7, "Si to 3 Mo and 2 Si": 5, "Si to 2 Mo and 2 Si": 4, "Si to 1 Mo": 3, "Si to 2 Mo and 1 Si": 2, "Si to 3 Mo and 1 Si": 2, "Si to 3 Mo and 3 Si": 1}, "contacts_of_bonding_length_between_copies": {"Si–Si": 40}}, "known_errors": ["Against 9 binding energies of H, O and small molecules on Ru, Rh and Ir, derived from measurements, the mean absolute error was 0.33 eV (29% of the mean size) in rev-vdW-DF2, 0.49 (43%) in r²SCAN+rVV10, 0.33 (29%) in optB88-vdW and 0.29 (25%) in RPBE. In rev-vdW-DF2, all of them were too strong. RPBE's error is mostly that of NH₃ and two alkanes, which it binds too weakly or not at all. In rev-vdW-DF2, 7 differences between them of over 0.2 eV (0.61 on average) were 25% off, and 100% had the right sign. So rev-vdW-DF2 missed our pass mark (0.2 eV and 25%, with differences under 50% off and 85% right in sign). Trends between faces are barely tested. No measured case had a halogen, a precursor or a large ligand, or was on Mo or a compound.", "In all 26 whole reactions that were checked against tabulated enthalpies (of metal halides, carbonyls and RuO₄), all four methods put the way from the gaseous precursor to the film too far uphill, by a mean 1.6 to 1.9 eV a molecule (47% to 57% of the mean size). Their spread doesn't show this error, and how it's shared among the steps is unknown.", "That check is of clean faces. Among spectators only two values were checked, water's binding among O on Ru and CO's barrier to burning among O on Rh (with 0.44 of a layer, against the measured 0.5), and the mean absolute error was 0.18 eV (20% of the mean size) in rev-vdW-DF2, 0.33 (37%) in r²SCAN+rVV10, 0.18 (21%) in optB88-vdW and 0.27 (30%) in RPBE. These are too few for a pass.", "A lower arrangement may exist. A fragment that is no step's reactant has seldom had such a start.", "Of 161 random states and tops on covered faces, a search twice as long from another seed found one lower by over 0.1 eV for 29 (18%), by 1.12 eV at most, and only a higher one for 25. It found one for 1 of the 2 that had none.", "In 14 random cases with no spin in the narrower cells, VASP's r²SCAN+rVV10 gave the saddles' heights over their two ends within 0.008 eV of this program's on average (1.0% of their mean size), and 0.04 eV at worst."], "search": "The learned potential PET-MAD relaxed 112 starts, and then 96 changes to the lowest. The starts brought the free molecule down onto the layer, and as that could bond its centre to the surface, 72 more were docked. Another learned potential relaxed the lowest again, with more starts. DFT relaxed 2 of the proposed structures.", "reaction": "MoF5(g) → MoF5*", "its_energy_eV": {"covered": {"rev-vdW-DF2": -2.01, "r²SCAN+rVV10": -2.45, "optB88-vdW": -2.12, "RPBE": -0.68, "range": "1.77 eV, 98% of their mean size (0.44 eV without RPBE)", "signs": "agree"}, "clean": {"rev-vdW-DF2": -2.89, "r²SCAN+rVV10": -3.13, "optB88-vdW": -2.91, "RPBE": -1.48}}, "rise_from_the_clean_face_eV": {"rev-vdW-DF2": 0.88, "r²SCAN+rVV10": 0.68, "optB88-vdW": 0.79, "RPBE": 0.8, "range": "0.20 eV, 25% of their mean size (0.20 eV without RPBE)", "signs": "agree"}, "in_rev-vdW-DF2": {"bonded": "Mo to 4 Si; F to 1 Si (×4)", "bonded_on_the_clean_face": "Mo to 3 Mo and 3 Si; F to 1 Mo; F to 1 Si (×3)", "bonds_to_the_slab_Å": {"Mo1–Si(l)": [2.44, 2.66, 2.66, 2.75], "F2–Si(l)": [1.75], "F4–Si(l)": [1.74], "F5–Si(l)": [1.79], "F6–Si(l)": [1.75]}, "own_bonds_Å": {"Mo1–F2": 2.2, "Mo1–F3": 1.9, "Mo1–F4": 2.29, "Mo1–F5": 2.13, "Mo1–F6": 2.22}, "bader_charge_e": -2.53, "bader_charges_e": {"Mo1": 1.35, "F2": -0.82, "F3": -0.6, "F4": -0.85, "F5": -0.81, "F6": -0.8}, "work_function_eV": {"the_layer_alone": 4.65, "with_it": 5.21}, "structure_Å": "Mo1 0.00 0.00 3.63; F2 -1.62 1.42 4.11; F3 0.13 -0.38 5.49; F4 1.56 -1.67 3.54; F5 -1.04 -1.85 3.56; F6 1.20 1.76 4.27; Si(l) 1.66 1.46 2.60; Si(l) 0.39 -0.23 1.02; Si(l) -1.70 -1.37 1.97; Si(l) -2.24 0.94 2.55; Si(l) 2.43 -2.62 2.37"}, "doubts": ["Some of these results are doubtful; see the notes after them."], "notes_on_the_results": {"doubts": ["MoF5* moves an atom of the slab or the layer by 0.88 Å, so it doesn't simply lie on the face as that was cut.", "In rev-vdW-DF2 1 of 4 starts of MoF5* on the clean face didn't stay as they were. The lowest of those became MoF4* + F*, 0.06 eV above the given state, which may be short-lived."]}, "run_times": ["a search for a fragment's layers with the learned potential PET-MAD (104 atoms): 2,033 s on 16 vCPUs (AMD EPYC).", "anneals by molecular dynamics, and relaxations with a learned potential, and not DFT (96 atoms): 96 s on one shared H100.", "relaxations with a learned potential, and not DFT, 2 runs (96 to 102 atoms): 3 to 11 s each on one shared H100.", "rev-vdW-DF2 relaxation of a slab in our DFT code, 7 runs (96 to 102 atoms): 106 to 857 s each on 16 vCPUs (AMD EPYC, Intel Xeon).", "rev-vdW-DF2 single point on a slab in our DFT code, with a search for lower electronic states, 4 runs (96 to 102 atoms): 51 to 782 s each on 16 vCPUs (AMD EPYC, Intel Xeon).", "a search for a fragment's poses with the learned potential PET-MAD (102 atoms): 1,336 s on 16 vCPUs (AMD EPYC).", "r²SCAN+rVV10 single point on a slab in our DFT code, with a search for lower electronic states, 2 runs (96 to 102 atoms): 280 to 513 s each on 16 vCPUs (AMD EPYC, Intel Xeon).", "optB88-vdW single point on a slab in our DFT code, with a search for lower electronic states, 2 runs (96 to 102 atoms): 88 s each on 16 vCPUs (AMD EPYC, Intel Xeon).", "RPBE single point on a slab in our DFT code, with a search for lower electronic states, 2 runs (96 to 102 atoms): 42 to 63 s each on 16 vCPUs (AMD EPYC, Intel Xeon).", "rev-vdW-DF2 force constants of an adsorbate by finite differences in our DFT code (102 atoms): 1,039 s on 16 vCPUs (Intel Xeon)."]}